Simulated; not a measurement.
{"formula": "SrLaTi2O6", "space_group": "I-42m", "property": "magnetic ground state among collinear orders", "method": {"name": "r²SCAN+U (U = 1.4 eV on Ti)", "program": "dft", "known_error": "On oxides and halides with a U in our tests, it told rightly whether a magnet has a net moment or is an antiferromagnet in 158 of 184, missed measured ordered moments by 0.3 μB on average, and gave an order to 10 of 11 that really have none. Its competing phases and elements may have used one too. Put on one zero, their energies agreed within 0.13 meV per atom in nine of ten, but about one magnetic run in fifty ended in another state."}, "notes": ["The moments are spins alone, and a site's is that within a sphere whose radius is about 0.4 of its atom's shortest bond.", "The polarisation is averaged over about 0.1 eV.", "A U can give moments to a compound with one d electron that really has none, as it does the metal SrVO₃, and VO₂, whose ions really pair."], "caution": "Some of these results are doubtful; see the notes after them.", "structure": {"cell": {"a": 5.526, "c": 7.934}, "sites": [["Sr", "2a", 0, 0, 0], ["La", "2b", 0, 0, 0.5], ["Ti", "4d", 0, 0.5, 0.25], ["O", "4c", 0, 0.5, 0], ["O", "8i", 0.207, 0.207, 0.2554]], "relaxed_in": "r²SCAN+U (U = 1.4 eV on Ti)", "starting_structure": "a calculated one, made by putting other elements into a structure from the Materials Project or the Crystallography Open Database and relaxing it with the learned potential PET-OMat"}, "values": {"magnetic_order": "ferromagnetic", "kind_of_order_is_decided_in_this_method": true, "net_moment_μB_per_formula_unit": 1.0, "magnetisation_T": 0.096, "site_moments_μB": {"Ti": 0.36}, "spin_polarisation_at_fermi_level_percent": 100, "whole_band_gap_of_the_insulating_spin_eV": 3.86, "list_of_orders": [{"order": "parallel spins", "energy_meV_per_magnetic_atom": 0}, {"order": "spins opposed in none of the Ti–Ti pairs at 3.90 Å and half at 3.97 Å", "energy_meV_per_magnetic_atom": 8.6}, {"order": "spins opposed in half of the Ti–Ti pairs at 3.90 Å and half at 3.97 Å (0.2 μB on Ti)", "energy_meV_per_magnetic_atom": 24}, {"order": "spins opposed in half of the Ti–Ti pairs at 3.90 Å and none at 3.97 Å", "energy_meV_per_magnetic_atom": 29}]}, "ground_state": {"method": "r²SCAN+U", "program": "dft", "energy_above_hull_meV_per_atom": 11}, "notes_on_the_results": {"notes": ["By their coarse meshes of k-points, the list's energies can be several meV off.", "Another structure of this formula, one built by analogy with a form of SrPrMn₂O₆, in space group Pc, lies 7 meV per atom below the crystal.", "The pairs that O bridges at over 140° are Ti–O–Ti at 3.91 Å (160°) and 3.97 Å (180°).", "This is the lowest state found from ten collinear starts. The list's distances and energies, per Ti, are from rougher runs with fewer k-points, on the structure relaxed from parallel spins. With the two compared states relaxed and with the full k-points, the best other state lies 6.6 meV per Ti higher. The best other state turns over less often than the simplest orders do, as with two layers up and two down. Against parallel spins, one of the simplest lies at +24 meV per Ti with the full k-points, and any that had only a rougher run may lie lower. The list leaves out the state without moments, which lies at +29.", "The Ti ions lie on a symmetry axis and, by a rough count from the net moment, may have their d level partly filled, and no run started from a Jahn–Teller distortion that alternates from ion to ion. So r²SCAN+U could have missed a gap that needs such a distortion, or an order of the orbitals or charges.", "The electrons with a U may settle in several states, and this is the lowest that a search found in this cell.", "It is a half-metal, with its gap in the minority spin.", "The crystal comes out as a metal with its U, which suits insulators: a U favours moments, and an order of charges or orbitals that would open a gap can be missed."]}}